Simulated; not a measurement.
{"material": "amorphous Sb₃₉As₂₂Te₃₉", "nominal_atomic_percent": {"As": 22.0, "Sb": 39.0, "Te": 39.0}, "how_its_cells_were_made": "A learned potential (a NEP) cooled 6 melts of about 100 atoms (starting temperature 1200 K) at 0.7 to 2.1 K/ps, under 0.3 GPa, and another, PET-MAD, annealed them. VASP, in r²SCAN+rVV10 without spin, then relaxed each glass's atoms and volume at 0 K. The melts were cooled under a load, which was chosen to bring six trial glasses near their measured densities. So fast a quench leaves more disorder than a real glass has, and the composition may really crystallise or unmix.", "cell": "Number 1 of 6. One cell's values scatter about the glass's.", "atoms_in_the_cell": {"As": 22, "Sb": 38, "Te": 38}, "structure": {"method": "A learned potential's quench, last relaxed in r²SCAN+rVV10 by our DFT code.", "cubic_cell_side_angstrom": 14.733, "positions_angstrom": {"As": [[7.64, 4.18, 0.85], [12.69, 10.63, 0.23], [10.0, 6.14, 7.67], [14.48, 5.31, 2.98], [12.3, 12.44, 9.13], [9.91, 13.15, 8.9], [14.69, 8.07, 0.14], [13.23, 5.24, 9.24], [12.12, 13.89, 13.09], [13.42, 7.7, 8.95], [12.42, 6.99, 12.85], [3.86, 9.08, 5.75], [9.89, 14.59, 12.29], [6.88, 11.97, 6.34], [6.99, 2.83, 13.5], [4.44, 12.25, 6.09], [3.21, 2.52, 13.18], [5.01, 2.06, 0.04], [3.42, 8.23, 13.9], [9.39, 12.35, 11.22], [0.19, 8.37, 2.53], [7.57, 5.99, 7.79]], "Sb": [[10.47, 4.65, 1.01], [0.37, 4.73, 11.05], [14.58, 13.67, 8.39], [5.77, 4.62, 5.21], [10.58, 3.99, 3.92], [13.13, 4.54, 5.15], [4.08, 9.88, 9.85], [9.96, 10.06, 6.74], [7.09, 1.08, 7.82], [11.12, 5.88, 10.75], [12.36, 1.71, 3.03], [10.81, 9.0, 13.84], [7.82, 3.97, 9.55], [12.57, 9.67, 2.77], [10.23, 7.47, 5.32], [1.56, 10.13, 14.13], [11.9, 11.54, 11.72], [2.14, 6.03, 3.98], [13.34, 12.58, 4.42], [13.48, 4.96, 0.01], [8.1, 10.26, 2.39], [5.72, 6.05, 1.39], [4.8, 14.66, 4.82], [4.32, 6.56, 6.9], [5.37, 9.96, 14.35], [14.61, 0.38, 10.86], [13.36, 1.35, 7.38], [1.74, 10.59, 2.29], [5.51, 4.96, 12.67], [3.98, 1.37, 10.81], [1.57, 0.61, 14.28], [6.77, 13.1, 8.85], [4.2, 9.2, 3.0], [7.18, 8.18, 9.35], [5.43, 14.22, 14.29], [13.55, 2.95, 12.73], [11.24, 12.84, 0.73], [1.32, 8.07, 8.43]], "Te": [[1.17, 2.49, 9.43], [3.95, 12.96, 8.66], [8.38, 11.69, 14.62], [13.81, 13.73, 1.86], [14.16, 8.46, 11.49], [9.92, 11.73, 3.85], [7.13, 6.67, 3.73], [1.22, 13.57, 5.18], [10.18, 3.58, 7.26], [1.32, 10.58, 9.91], [11.59, 14.54, 5.69], [10.87, 3.39, 12.05], [10.92, 1.85, 0.61], [3.58, 7.51, 11.42], [4.83, 4.12, 10.01], [5.66, 11.13, 11.82], [7.38, 2.34, 2.74], [6.63, 0.63, 11.36], [6.98, 9.32, 6.61], [1.86, 5.21, 6.69], [12.84, 10.63, 7.39], [1.26, 9.19, 5.81], [0.08, 2.94, 1.86], [1.97, 13.62, 12.05], [1.46, 5.92, 14.53], [12.96, 7.28, 5.84], [7.96, 6.03, 11.69], [3.15, 13.88, 1.33], [7.28, 7.88, 14.49], [5.59, 11.7, 3.05], [9.84, 9.14, 9.53], [4.46, 1.71, 7.05], [3.82, 3.85, 3.27], [10.54, 7.9, 1.74], [7.64, 0.08, 5.15], [7.71, 14.47, 1.21], [0.67, 1.51, 5.37], [10.5, 0.84, 9.89]]}}, "density": {"method": "The volume that VASP's r²SCAN+rVV10 gave after the learned potential's quench.", "known_error": "It was about 4% under the measured density in 32 chalcogenide glasses and films.", "g_per_cm3": 5.78}, "thermal_conductivity": {"method": "Calculated by the harmonic theory of Allen and Feldman, in r²SCAN+rVV10 without spin, by our plane-wave PAW DFT code. That relaxed the cell's atoms again at its volume, to 0.003 eV/Å, and found its force constants by perturbation theory, at 300 eV and Γ. They were interpolated to 4×4×4 wavevectors. The long-ranged forces of the Born charges are left out in this cell, and the levels there are smeared by 0.05 eV. A mode's diffusivity sums its couplings to the others by the heat flux, and we gave that sum's delta function a Gaussian's standard deviation of 0.3 meV, which is four spacings of the lower half of the modes. The modes have Bose–Einstein statistics, and the structure is frozen at every temperature. Anharmonicity, the long free paths of sound waves, any electrons' heat and a film's interfaces are left out.", "known_error": "It usually reads low, and it failed its check on changes. For about 35 chalcogenide glasses and films at room temperature, it gave a median of about 0.75 of the measured value, and 0.6 to 1.15 for eight in ten. Most bulk selenides read about 0.7, as did Ge₂Sb₂Te₅, the best-measured film, while one laboratory's films and two Te-rich glasses mostly read high. It followed the changes among bulk Ge–Ga–Se glasses, but among like tellurides it did worse than assuming none. Other temperatures are unchecked, and many such glasses soften or crystallise below 600 K.", "cautions": ["Some of these results are doubtful; see the notes after them."], "at_300_k_w_per_m_k": 0.137, "along_x_y_and_z_at_300_k_w_per_m_k": [0.125, 0.138, 0.148], "by_temperature_w_per_m_k": {"100 K": 0.129, "150 K": 0.134, "200 K": 0.135, "250 K": 0.136, "300 K": 0.137, "400 K": 0.137, "500 K": 0.137, "600 K": 0.137}, "notes_on_the_results": {"cautions": ["In this cell, some interpolated modes away from Γ are imaginary, and are left out.", "Its response to a field was very uneven, or off by over 10% by the program's estimate, so it was run again without the field."]}}, "notes_on_the_results": {"remarks": ["3 of the 6 melts showed Bragg peaks at first, and ended amorphous only when cooled again, faster."]}, "run_times": ["r²SCAN+rVV10 relaxation, perturbation theory with a field and Allen–Feldman sums in our DFT code (98 atoms): 1,110 s on 16 vCPUs (AMD EPYC).", "r²SCAN+rVV10 relaxation, perturbation theory and Allen–Feldman sums in our DFT code (98 atoms): 928 s on 16 vCPUs (AMD EPYC)."]}